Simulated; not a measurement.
{"formula": "Rb2TlBr5", "space_group": "I4mm", "property": "electric field gradients and quadrupole couplings", "method": {"name": "r²SCAN+rVV10", "program": "dft", "known_error": "In our tests on 74 crystals, 83 quadrupole couplings of various elements lay typically 10% from the measured ones, and within 25% four times in five, though small ones can be far off."}, "notes": ["The gradients are for atoms at rest. Vzz is the tensor's principal value of largest size. A coupling is the size of eQVzz/h, for the isotope's tabulated quadrupole moment Q (Stone, IAEA, INDC(NDS)-0833, 2021). A site's number counts its element's sites in the structure's order.", "Spin–orbit coupling is left out, which can move the gradients at and beside Tl. In our tests it moved some heavy elements' by next to nothing, and Bi's in Bi₂Se₃ by over half.", "We haven't compared a gradient at Tl with measurement, so the known error doesn't cover it.", "The remaining notes are on the crystal's structure and ground state.", "The gap of a halide in r²SCAN+rVV10 is typically 25 to 35% too narrow, by our tests."], "caution": "The crystal's structure or ground state is in some doubt; see the notes after the results.", "structure": {"cell": {"a": 8.034, "c": 9.5}, "sites": [["Rb", "4b", 0, 0.5, 0], ["Tl", "2a", 0, 0, 0.2061], ["Br", "2a", 0, 0, 0.933], ["Br", "8c", 0.234, 0.234, 0.2582]], "relaxed_in": "r²SCAN+rVV10", "starting_structure": "a calculated one from the Alexandria database"}, "values": {"sites": {"Rb": {"Vzz_1e21_V_per_m2": 0.56, "asymmetry": 0.33, "isotope": "87Rb", "quadrupole_coupling_size_MHz": 1.79, "highest_NQR_line_MHz": 0.913}, "Tl": {"Vzz_1e21_V_per_m2": 8.2, "asymmetry": 0.0}, "Br1": {"Vzz_1e21_V_per_m2": 35.3, "asymmetry": 0.0, "Vzz_axis": "along c (towards a neighbouring Tl)", "isotope": "79Br", "quadrupole_coupling_size_MHz": 264, "highest_NQR_line_MHz": 132}, "Br2": {"Vzz_1e21_V_per_m2": 28.6, "asymmetry": 0.07, "Vzz_axis": "towards a neighbouring Tl", "isotope": "79Br", "quadrupole_coupling_size_MHz": 213, "highest_NQR_line_MHz": 107}}}, "ground_state": {"method": "r²SCAN+rVV10", "program": "dft", "energy_above_hull_meV_per_atom": 46, "magnetic_order": "none"}, "notes_on_the_results": {"notes": ["By Löwdin's projections, Br1's p orbital along the axis of Vzz holds 1.58 electrons, and the two across it 1.91 each on average; Br2's p orbital along the axis of Vzz holds 1.62 electrons, and the two across it 1.93 each on average. These counts move charge from anions to cations, so they compare only between sites with like neighbours, and to about 0.03 electron. In our tests such counts followed large changes of a gradient, but not always those of about 10%.", "The remaining notes are on the crystal's structure and ground state.", "Another structure of this formula, one built by analogy with a form of Cs₂TlBr₅, in space group Pnma, lies 40 meV per atom below the crystal."]}, "run_times": {"this_property": ["r²SCAN+rVV10 single point with electric field gradients (8 atoms, 5×5×5 k-mesh): 24 s on 4 vCPUs (Intel Xeon).", "r²SCAN+rVV10 single point (8 atoms, 5×5×5 k-mesh): 42 s on 4 vCPUs (Intel Xeon).", "Together these used 4.4 vCPU-minutes."]}}